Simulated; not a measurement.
{"material": "R32 Ni₃Se₂(10-11) on P6/mmm CoSn(10-10)", "family": "joints between two conductors", "design": {"substrate": "CoSn", "film": "Ni3Se2", "fit": 1}, "method": "One abrupt interface between two stoichiometric slabs in vacuum, at 0 K, with the film strained to the substrate. Indices are on the axes of each space group's standard setting. Each crystal was relaxed beforehand in r²SCAN+rVV10 in VASP. The learned potential PET-MAD ranked its faces and endings, and with D3 chose the arrangement, and but for magnetic metals and some other magnets set the film's thinning and inner displacements and each slab's far face, which DFT holds as they are. r²SCAN+rVV10 in our DFT code (PAW, 480 eV, dipole correction) relaxed up to 6 Å on each side of the interface, and the same atoms of each slab alone, for up to three pairs of endings. The values are those of the pair with the highest work of separation less the cost of its two cuts, which is the potential's less what the bare slabs gain in DFT.", "check_against_measurements": {"summary": "The works were compared with published values for 30 pairs. The 6 pairs of solid elements, whose values rest on estimated surface energies, were 0.27 J/m² off (root mean square), but the 24 of a metal on a carbide, nitride or boride, mostly measured as liquid drops and then raised by 28% (the median by which the solid metals' calculated surface energies exceed their liquids' measured surface tensions), were 1.3 J/m² too high on average, and their differences hardly beat predicting none (1.15 against 1.26 J/m²). The work functions of 41 faces, nearly all of elements, were 0.31 eV off, and 0.11 eV too low on average. Works between other compounds, and the distance, are unchecked. About a fifth of the library was added after this comparison: most of its magnets, ordered alloys and semimetals, every crystal of over 24 atoms, and those with Pr, Nd or a noble gas.", "properties": {"work of separation": {"bar": "missed, with an error in a change of 1.18 J/m², against a bar of 0.45 and 1.44 for predicting no change", "least_change_taken_as_resolved": "1.45 J/m²"}, "contact potential": {"bar": "missed, with an error in a change of 0.41 eV, against a bar of 0.30 and 0.82 for predicting no change", "least_change_taken_as_resolved": "0.45 eV"}}}, "warnings": ["CoSn is taken to have no magnetic order, and so has no spin here, whether or not r²SCAN would give it a moment.", "Nothing tests how far the two crystals would react in time, or whether this interface could be grown. Other faces, endings or oxygen contents can give very different values."], "substrate": {"formula": "CoSn", "space_group": "P6/mmm", "lattice_lengths_A": [5.231, 5.231, 4.174], "face": "(10-10)", "cells_in_the_ending": 1, "outer_planes_before_relaxing": "CoSn, Sn at 1.5 Å, Co₂ at 2.3 Å", "on_the_relaxed_bare_face": "each element's outermost atom lies at a depth of 0.0 Å for Co and 0.0 Å for Sn", "bare_work_function_eV": 4.37}, "film": {"formula": "Ni3Se2", "space_group": "R32", "lattice_lengths_A": [5.96, 5.96, 7.173], "face": "(10-11)", "cells_in_the_ending": 1, "outer_planes_before_relaxing": "NiSe, Ni at 1.1 Å, NiSe at 2.1 Å", "on_the_relaxed_bare_face": "each element's outermost atom lies at a depth of 0.0 Å for Se and 0.3 Å for Ni", "note": "The lattice lengths are the unstrained crystal's, and the bare levels the strained film's.", "bare_work_function_eV": 4.63}, "fit": "5 cells of Ni₃Se₂(10-11) on 4 of CoSn(10-10), with [1-10-1] along [0001], in 87.3 Å² and 147 atoms; the film is strained by +0.3% and −0.8% in the plane and +0.4% along its normal", "values": {"work_of_separation_J_per_m2": 1.73, "shortest_distance_across_A": 2.31, "contact_potential_eV": 0.26}, "standard_errors": {}, "definitions": {"work_of_separation_J_per_m2": "The energy to part the interface into two relaxed slabs, with the film still strained.", "shortest_distance_across_A": "The shortest distance between an atom of the substrate and one of the film.", "contact_potential_eV": "The film's work function less the substrate's, on the bare faces that join."}, "search": ["the learned potential PET-MAD, with D3's dispersion, relaxed 32 placings of 2 pairs of endings, and has a work of separation of 1.95 J/m² for this one", "CoSn ends, before relaxing and in one cell of its face, in CoSn, Sn at 1.5 Å, Co₂ at 2.3 Å", "Ni₃Se₂ ends, before relaxing and in one cell of its face, in NiSe, Ni at 1.1 Å, NiSe at 2.1 Å", "Ni₃Se₂ is chiral, and the search may have laid it in either hand"], "other_endings": ["in the same DFT with CoSn ending in Sn, Co₂ at 0.8 Å, Sn at 1.5 Å, which ranks 0.61 J/m² behind: contact potential +0.31 eV and work of separation 1.10 J/m², with a bare work function of 4.32 eV for CoSn and Se–Co nearest across (its joined cell's furthest atom, of Sn, moved 0.54 Å)"], "bonding": "shortest distance across 2.31 Å (Se–Co, the film's atom first); contacts within 1.17 times their covalent radii and 0.7 Å of both atoms' shortest: Se–Co 3.4 per nm² at 2.31–2.39 Å, Ni–Co 5.7 per nm² at 2.32–2.86 Å, Ni–Sn 4.6 per nm² at 2.46–2.73 Å, Se–Sn 2.3 per nm² at 2.85–2.88 Å", "structure": {"cell_A": [[4.174, 0.0, 0.0], [0.0, 20.924, 0.0], [0.0, 0.0, 38.4]], "symbols": "Sn Co Co Sn Co Sn Sn Co Co Sn Co Sn Sn Co Co Sn Co Sn Sn Co Co Sn Co Sn Sn Co Co Sn Co Sn Sn Co Co Sn Co Sn Sn Co Co Sn Co Sn Sn Co Co Sn Co Sn Sn Co Co Sn Co Sn Sn Co Co Sn Co Sn Sn Co Co Sn Co Sn Sn Co Co Sn Co Sn Se Ni Ni Ni Se Se Ni Ni Ni Se Se Ni Ni Ni Se Se Ni Ni Ni Se Se Ni Ni Ni Se Se Ni Ni Ni Se Se Ni Ni Ni Se Se Ni Ni Ni Se Se Ni Ni Ni Se Se Ni Ni Ni Se Se Ni Ni Ni Se Se Ni Ni Ni Se Se Ni Ni Ni Se Se Ni Ni Ni Se Se Ni Ni Ni Se", "substrate_atoms": 72, "positions_from_the_learned_potential_A": [[2.08, 20.92, 6.81], [4.17, 1.23, 7.75], [4.17, 4.0, 7.75], [2.08, 2.61, 8.24], [4.17, 2.62, 9.85], [0.01, 5.23, 9.94], [2.09, 2.62, 11.35], [0.0, 3.92, 12.14], [0.0, 1.31, 12.14], [2.09, 5.23, 12.9], [0.01, 5.22, 14.41], [0.01, 2.61, 14.39], [2.09, 0.03, 15.91], [0.0, 1.33, 16.67], [4.17, 3.86, 16.66], [2.09, 2.61, 17.61], [4.13, 2.51, 19.07], [0.23, 20.8, 18.76], [2.08, 5.23, 6.81], [4.17, 6.46, 7.75], [4.17, 9.23, 7.75], [2.08, 7.85, 8.24], [4.17, 7.85, 9.85], [0.01, 10.46, 9.94], [2.09, 7.85, 11.35], [0.0, 9.15, 12.14], [0.0, 6.54, 12.14], [2.09, 10.46, 12.9], [0.0, 10.46, 14.42], [0.01, 7.86, 14.41], [2.1, 5.22, 15.93], [0.01, 6.58, 16.63], [0.01, 9.15, 16.73], [2.11, 7.85, 17.6], [0.04, 7.83, 18.95], [0.14, 5.22, 18.74], [2.08, 10.46, 6.81], [4.17, 11.69, 7.75], [4.17, 14.46, 7.75], [2.08, 13.08, 8.24], [4.17, 13.08, 9.85], [0.01, 15.69, 9.94], [2.09, 13.08, 11.35], [0.0, 14.39, 12.14], [0.0, 11.77, 12.14], [2.09, 15.69, 12.9], [4.17, 15.69, 14.39], [0.0, 13.08, 14.39], [2.09, 10.46, 15.95], [4.17, 11.82, 16.66], [4.17, 14.39, 16.63], [2.06, 13.11, 17.52], [4.1, 13.22, 18.92], [0.16, 10.61, 18.89], [2.08, 15.69, 6.81], [4.17, 16.92, 7.75], [4.17, 19.69, 7.75], [2.08, 18.31, 8.24], [4.17, 18.31, 9.85], [0.01, 0.0, 9.94], [2.09, 18.31, 11.35], [0.0, 19.62, 12.14], [0.0, 17.0, 12.14], [2.09, 20.92, 12.9], [0.0, 0.02, 14.4], [4.17, 18.31, 14.36], [2.08, 15.69, 15.9], [4.16, 17.03, 16.59], [4.16, 19.58, 16.58], [2.05, 18.31, 17.45], [4.08, 18.3, 18.86], [0.23, 15.75, 18.83], [0.58, 16.35, 31.59], [3.83, 14.27, 31.27], [2.67, 16.3, 30.43], [0.59, 13.04, 29.34], [2.63, 14.2, 29.31], [0.65, 16.16, 27.29], [3.74, 14.09, 27.25], [2.72, 16.19, 26.21], [0.63, 13.07, 25.21], [2.7, 14.14, 25.12], [0.75, 16.11, 22.99], [3.82, 14.06, 23.07], [2.84, 16.08, 21.83], [0.76, 17.17, 20.88], [2.84, 13.84, 20.84], [0.58, 12.16, 31.59], [3.83, 10.08, 31.27], [2.67, 12.12, 30.43], [0.59, 8.86, 29.34], [2.63, 10.01, 29.31], [0.65, 11.98, 27.29], [3.74, 9.9, 27.25], [2.72, 12.01, 26.21], [0.62, 8.83, 25.17], [2.68, 9.91, 25.15], [0.72, 11.9, 23.24], [3.78, 9.84, 23.11], [2.81, 11.95, 22.21], [0.78, 12.83, 21.11], [2.61, 9.97, 21.03], [0.58, 7.98, 31.59], [3.83, 5.9, 31.27], [2.67, 7.93, 30.43], [0.59, 4.67, 29.34], [2.63, 5.83, 29.31], [0.65, 7.79, 27.29], [3.74, 5.72, 27.25], [2.72, 7.82, 26.21], [0.6, 4.7, 25.2], [2.66, 5.77, 25.14], [0.65, 7.76, 23.04], [3.73, 5.72, 23.08], [2.71, 7.8, 21.86], [0.56, 8.97, 20.92], [2.59, 5.67, 21.0], [0.58, 3.79, 31.59], [3.83, 1.71, 31.27], [2.67, 3.75, 30.43], [0.59, 0.49, 29.34], [2.63, 1.64, 29.31], [0.65, 3.61, 27.29], [3.74, 1.54, 27.25], [2.72, 3.64, 26.21], [0.62, 0.46, 25.14], [2.67, 1.54, 25.14], [0.64, 3.56, 23.21], [3.75, 1.52, 23.08], [2.69, 3.64, 22.15], [0.56, 4.53, 21.04], [2.81, 1.77, 20.86], [0.58, 20.53, 31.59], [3.83, 18.45, 31.27], [2.67, 20.49, 30.43], [0.59, 17.22, 29.34], [2.63, 18.38, 29.31], [0.65, 20.34, 27.29], [3.74, 18.27, 27.25], [2.72, 20.38, 26.21], [0.64, 17.22, 25.12], [2.72, 18.3, 25.08], [0.72, 20.36, 22.97], [3.81, 18.25, 22.96], [2.81, 20.43, 21.85], [0.74, 0.76, 20.97], [2.82, 18.28, 20.79]], "relaxed_positions_A": [[2.08, 20.92, 6.81], [4.17, 1.23, 7.75], [4.17, 4.0, 7.75], [2.08, 2.61, 8.24], [4.17, 2.62, 9.85], [0.01, 5.23, 9.94], [2.09, 2.62, 11.35], [0.0, 3.92, 12.14], [0.0, 1.31, 12.14], [2.09, 5.23, 12.9], [0.01, 5.22, 14.42], [0.0, 2.62, 14.39], [2.09, 0.04, 15.91], [0.0, 1.34, 16.66], [4.17, 3.85, 16.67], [2.09, 2.61, 17.61], [4.13, 2.49, 19.09], [0.2, 20.81, 18.72], [2.08, 5.23, 6.81], [4.17, 6.46, 7.75], [4.17, 9.23, 7.75], [2.08, 7.85, 8.24], [4.17, 7.85, 9.85], [0.01, 10.46, 9.94], [2.09, 7.85, 11.35], [0.0, 9.15, 12.14], [0.0, 6.54, 12.14], [2.09, 10.46, 12.9], [0.01, 10.45, 14.43], [0.01, 7.86, 14.4], [2.1, 5.21, 15.93], [0.01, 6.57, 16.63], [0.03, 9.15, 16.72], [2.13, 7.85, 17.55], [0.07, 7.87, 18.94], [0.14, 5.23, 18.74], [2.08, 10.46, 6.81], [4.17, 11.69, 7.75], [4.17, 14.46, 7.75], [2.08, 13.08, 8.24], [4.17, 13.08, 9.85], [0.01, 15.69, 9.94], [2.09, 13.08, 11.35], [0.0, 14.39, 12.14], [0.0, 11.77, 12.14], [2.09, 15.69, 12.9], [4.18, 15.69, 14.39], [-0.0, 13.08, 14.39], [2.1, 10.47, 15.95], [4.17, 11.83, 16.64], [4.17, 14.39, 16.61], [2.07, 13.11, 17.49], [4.1, 13.22, 18.92], [0.18, 10.62, 18.88], [2.08, 15.69, 6.81], [4.17, 16.92, 7.75], [4.17, 19.69, 7.75], [2.08, 18.31, 8.24], [4.17, 18.31, 9.85], [0.01, 0.0, 9.94], [2.09, 18.31, 11.35], [0.0, 19.62, 12.14], [0.0, 17.0, 12.14], [2.09, 20.92, 12.9], [0.0, 0.02, 14.4], [4.17, 18.31, 14.36], [2.09, 15.7, 15.9], [4.17, 17.04, 16.6], [4.16, 19.58, 16.56], [2.07, 18.32, 17.45], [4.08, 18.32, 18.9], [0.23, 15.75, 18.79], [0.56, 16.37, 31.6], [3.82, 14.29, 31.28], [2.65, 16.33, 30.44], [0.57, 13.07, 29.35], [2.62, 14.22, 29.32], [0.63, 16.19, 27.3], [3.73, 14.12, 27.27], [2.7, 16.22, 26.22], [0.61, 13.09, 25.22], [2.7, 14.16, 25.12], [0.72, 16.12, 23.01], [3.81, 14.05, 23.04], [2.81, 16.08, 21.84], [0.72, 17.14, 20.89], [2.79, 13.82, 20.83], [0.56, 12.19, 31.6], [3.82, 10.11, 31.28], [2.65, 12.14, 30.44], [0.57, 8.88, 29.35], [2.62, 10.04, 29.32], [0.63, 12.0, 27.3], [3.73, 9.93, 27.27], [2.7, 12.03, 26.22], [0.6, 8.85, 25.19], [2.66, 9.94, 25.17], [0.69, 11.9, 23.25], [3.76, 9.83, 23.12], [2.77, 11.92, 22.19], [0.72, 12.76, 21.09], [2.59, 9.93, 21.01], [0.56, 8.0, 31.6], [3.82, 5.92, 31.28], [2.65, 7.96, 30.44], [0.57, 4.7, 29.35], [2.62, 5.85, 29.32], [0.63, 7.82, 27.3], [3.73, 5.75, 27.27], [2.7, 7.85, 26.22], [0.59, 4.72, 25.22], [2.66, 5.79, 25.15], [0.65, 7.76, 23.1], [3.74, 5.71, 23.08], [2.7, 7.78, 21.93], [0.55, 8.9, 20.96], [2.57, 5.67, 20.99], [0.56, 3.82, 31.6], [3.82, 1.74, 31.28], [2.65, 3.77, 30.44], [0.57, 0.51, 29.35], [2.62, 1.67, 29.32], [0.63, 3.63, 27.3], [3.73, 1.56, 27.27], [2.7, 3.67, 26.22], [0.6, 0.47, 25.16], [2.67, 1.56, 25.14], [0.64, 3.58, 23.24], [3.77, 1.51, 23.07], [2.69, 3.63, 22.15], [0.54, 4.49, 21.06], [2.79, 1.77, 20.85], [0.56, 20.56, 31.6], [3.82, 18.48, 31.28], [2.65, 20.51, 30.44], [0.57, 17.25, 29.35], [2.62, 18.41, 29.32], [0.63, 20.37, 27.3], [3.73, 18.3, 27.27], [2.7, 20.4, 26.22], [0.62, 17.23, 25.14], [2.71, 18.32, 25.09], [0.72, 20.35, 23.0], [3.8, 18.24, 22.96], [2.8, 20.44, 21.88], [0.74, 0.75, 20.97], [2.77, 18.29, 20.8]], "largest_force_eV_per_A": 0.013}, "run_times": ["structure search with the learned potential PET-MAD and D3 (147 atoms): 159 s on 16 vCPUs (AMD EPYC).", "r²SCAN+rVV10 relaxation of a slab in our DFT code, 5 runs (72 to 147 atoms): 106 to 1,077 s each on 16 vCPUs (AMD EPYC, Intel Xeon).", "r²SCAN+rVV10 single point of a slab in our DFT code, 5 runs (72 to 147 atoms): 54 to 1,223 s each on 16 vCPUs (AMD EPYC, Intel Xeon)."]}